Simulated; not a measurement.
{"formula": "Bi2Cu2O2TeSe", "space_group": "P4mm", "property": "Seebeck coefficient against doping and temperature", "of": {"carriers": "electrons"}, "method": {"name": "Boltzmann equation at a constant relaxation time, on HSE06's bands with spin–orbit coupling, as our own script fitted them to its levels and r²SCAN's", "program": "The DFT code and BoltzTraP2 26.3.1", "known_error": "In our tests on five undoped semimetals at 300 K, it had the wrong sign in two, and missed the measured coefficients by 8 to 79 μV/K, while it gave another, Fe₂VAl, a false gap of about 1 eV. In later tests with the DFT code on ScAs and WSi₂, whose bands overlap by over 1 eV, it had the right signs, and missed their small coefficients by up to 7 μV/K. In our tests on 16 doped crystals with gaps under 1 eV in r²SCAN, it missed 66 measured coefficients by 20 μV/K in the median, and nine in ten by under 70. Our checks add no k-points between the lines that a note describes, so a value can occasionally be off by several times what they show, above all where many bands cross near an edge, as in a supercell."}, "notes": ["The undoped values hang on the gap, and the coefficient above all on the assumption that electrons and holes have the same relaxation time.", "Each mass is that of one parabolic band with as many electrons and the same conductivity or Seebeck coefficient. Those are of the electrons alone, and count the undoped crystal's own among them.", "While one sign of carrier conducts, the coefficient depends on how the relaxation time changes with energy, and not on its length. The second set of values has scattering in proportion to the density of states, which in doped crystals missed measurements by more, nearly always falling short, and sometimes had the wrong sign.", "Doping only moves the Fermi level in the static crystal's bands, which is crude at 10²¹ per cm³. Phonon drag and polarons are left out, and whether the crystal can be so doped or so heated isn't calculated.", "The remaining notes are on the crystal's structure and ground state.", "r²SCAN puts Cu's and Ag's filled d levels too high, so such a compound's gap is typically 0.6 to 1.1 eV too narrow, and can close.", "With spin–orbit coupling a gap in r²SCAN is usually too narrow, so it needn't be nearer the real one than the gap without."], "caution": "Some of these results are doubtful; see the notes after them.", "structure": {"cell": {"a": 3.973, "c": 9.343}, "sites": [["Bi", "1a", 0, 0, 0], ["Bi", "1b", 0.5, 0.5, 0.2642], ["Cu", "2c", 0.5, 0, 0.6536], ["O", "2c", 0.5, 0, 0.1286], ["Te", "1a", 0, 0, 0.4628], ["Se", "1b", 0.5, 0.5, 0.8128]], "relaxed_in": "r²SCAN", "starting_structure": "a calculated one from the Open Quantum Materials Database"}, "values": {"net_doping_per_cm3": [1e+18, 1e+19, 1e+20, 1e+21], "seebeck_coefficient_microvolt_per_K": {"300 K": [null, -166, -55, null], "600 K": [-42, -170, -110, null], "900 K": [-24, -65, -152, null]}, "seebeck_coefficient_with_scattering_by_density_of_states_microvolt_per_K": {"300 K": [null, null, -38, null], "600 K": [null, null, -59, null], "900 K": [null, null, -79, null]}, "seebeck_coefficient_by_axis_microvolt_per_K": {"a": {"300 K": [null, -171, -55, null], "600 K": [-40, -171, -107, null], "900 K": [-19, -60, -144, null]}, "c": {"300 K": [null, null, -28, null], "600 K": [null, null, -200, null], "900 K": [-130, -175, -300, null]}}, "conductivity_over_relaxation_time_1e18_per_ohm_m_s": {"300 K": [null, 1.1, 9.1, null], "600 K": [0.91, 1.4, 8.7, null], "900 K": [3.3, 3.5, 8.5, null]}, "conductivity_over_relaxation_time_by_axis_1e18_per_ohm_m_s": {"a": {"300 K": [null, 1.6, 13, null], "600 K": [1.3, 2.0, 13, null], "900 K": [4.7, 5.0, 12, null]}, "c": {"300 K": [null, null, 0.52, null], "600 K": [null, null, 0.76, null], "900 K": [0.41, 0.45, 1.4, null]}}, "undoped_seebeck_coefficient_microvolt_per_K": {"300 K": null, "600 K": -16, "900 K": -19}, "undoped_seebeck_coefficient_with_scattering_by_density_of_states_microvolt_per_K": {"300 K": null, "600 K": null, "900 K": null}, "undoped_seebeck_coefficient_by_axis_microvolt_per_K": {"a": {"300 K": null, "600 K": -14, "900 K": -14}, "c": {"300 K": null, "600 K": null, "900 K": -124}}, "undoped_conductivity_over_relaxation_time_1e18_per_ohm_m_s": {"300 K": null, "600 K": 0.89, "900 K": 3.2}, "undoped_conductivity_over_relaxation_time_by_axis_1e18_per_ohm_m_s": {"a": {"300 K": null, "600 K": 1.3, "900 K": 4.7}, "c": {"300 K": null, "600 K": null, "900 K": 0.41}}, "undoped_carriers_of_each_sign_per_cm3": {"300 K": 1.7e+17, "600 K": 5.6e+18, "900 K": 2.4e+19}, "fermi_level_above_the_conduction_band_bottom_eV": {"300 K": [-0.02, 0.06, 0.21, null], "600 K": [-0.02, 0.02, 0.2, null], "900 K": [0.01, 0.03, 0.17, null]}, "conductivity_mass_in_electron_masses": {"300 K": [null, 0.25, 0.31, null], "600 K": [0.27, 0.28, 0.32, null], "900 K": [0.32, 0.32, 0.35, null]}, "seebeck_mass_in_electron_masses": {"300 K": [null, 0.33, 0.4, null], "600 K": [0.37, 0.39, 0.44, null], "900 K": [0.46, 0.46, 0.52, null]}, "highest_power_factor_over_relaxation_time_1e10_W_per_m_K2_s": {"300 K": null, "600 K": 26, "900 K": 48}, "doping_at_that_power_factor_per_cm3": {"300 K": null, "600 K": 7e+20, "900 K": 9e+20}, "seebeck_coefficient_at_that_power_factor_microvolt_per_K": {"300 K": null, "600 K": -74, "900 K": -96}, "with_a_coefficient_of_at_least_100_microvolt_per_K": {"highest_power_factor_over_relaxation_time_1e10_W_per_m_K2_s": {"300 K": null, "600 K": 11, "900 K": 47}, "doping_at_that_power_factor_per_cm3": {"300 K": null, "600 K": 8e+19, "900 K": 8e+20}, "seebeck_coefficient_at_that_power_factor_microvolt_per_K": {"300 K": null, "600 K": -122, "900 K": -101}}, "gap_of_these_bands_eV": 0.24}, "ground_state": {"method": "r²SCAN", "program": "dft", "energy_above_hull_meV_per_atom": 24, "magnetic_order": "none"}, "notes_on_the_results": {"notes": ["The bands are r²SCAN's, corrected by a fit to HSE06's own levels at 40 k-points. Near the edges the fit misses a point that is left out of it by about 4 meV, on average.", "The bands have a gap of 0.24 eV.", "Within 0.3 eV of their bottom, the conduction bands have minima at Z (one valley). Valleys with a barrier of under 15 meV between them count as one. Where two bands cross, the interpolation can make the crossing look like a valley.", "The sums count the calculated bands' states within 1.2 eV of the band edges, with BoltzTraP2's limit on the Fermi function's argument (fd._FD_XMAX) set to 60. For the second set, our script finds the mean squared velocity at each energy in bins of 0.005 meV, on up to eight randomly shifted k-meshes.", "BoltzTraP2 interpolated the bands from 1,543 k-points that symmetry leaves distinct, and misses further points near the edges by about 1 meV. The crystal's lattice planes lie up to 9.3 Å apart, so each k-point near a band edge was put on a line of 16 across the zone, at right angles to those planes. As a check, the sums were repeated with lines of half as many, and with a Fourier series that is smoother from one line to the next, and on a coarser mesh of the interpolated bands, each time with other random shifts. That changes the given tables of Seebeck coefficients and conductivities by 4% or less, with a coefficient's size taken as at least 86 μV/K and at most 500. Any that it changes by over 5%, or doesn't give, is null, as is an axis's coefficient wherever its conductivity is. So is any mass or power factor that rests on one, or itself changes by over 10%, or whose best doping isn't settled.", "The undoped crystal's own electrons and holes change the coefficient by 10 μV/K or more up to 10¹⁸ per cm³ at 300 K, up to 10¹⁹ at 600 K and up to 10²⁰ at 900 K, and the second set's often at heavier doping and lower temperature too. Those values hang on the gap, and on giving electrons and holes the same relaxation time.", "A Seebeck coefficient is also null where the Fermi level would lie over 0.5 eV beyond the gap, which wasn't calculated.", "The values without an axis are for grains of all orientations side by side. It can conduct under 5% as well along c as it does at best, so the coefficient there is of little use, and a few carriers of the other sign can set it.", "The highest power factor is sought among the dopings of 10¹⁷ to 10²¹ per cm³ that give the coefficient the carriers' own sign, and leave the Fermi level within 0.5 eV of the gap. At 600 and 900 K it is still rising at one of those limits. At 600 and 900 K its coefficient is under 100 μV/K in size, so the carriers' own conduction of heat would leave a poor thermoelectric."]}, "run_times": {"this_property": ["r²SCAN+SOC single point with band energies, 9 runs (8 atoms, 128 k-points): from 11 s (bands at 20 k-points) to 32 s (bands at 69 k-points) on 16 vCPUs (AMD EPYC), summing to 3.7 min.", "r²SCAN+SOC single point with band energies (8 atoms, 128 k-points, bands at 10 k-points): 31 s on 4 vCPUs (AMD EPYC).", "Gaussian-process model of a hybrid's correction to the bands, 3 runs: 2 to 4 s each on 4 vCPUs (AMD EPYC), summing to 8 s.", "HSE06+SOC single point with band energies, 2 runs (8 atoms, 36 k-points, light settings): 84 s (bands at 18 k-points) and 86 s (bands at 12 k-points) on 16 vCPUs (AMD EPYC).", "r²SCAN+SOC single point with band energies, 7 runs (8 atoms, 128 k-points, bands at 131 k-points): 46 s to 4.4 min each on 16 vCPUs (Intel Xeon), summing to 9.6 min.", "BoltzTraP2, band interpolation and Boltzmann transport, 4 runs (8 atoms, 10 bands): from 32 s to 72 s (both of those: 1,543 irreducible k-points) on 4 vCPUs (AMD EPYC), summing to 3.5 min.", "BoltzTraP2, band interpolation and search for valleys (8 atoms, 10 bands, 632 irreducible k-points): 23 s on 4 vCPUs (AMD EPYC).", "Together these used 4.6 vCPU-hours."]}}